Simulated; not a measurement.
{"formula": "Co3RhIr12", "space_group": "P4/mmm", "property": "relaxed structure and formation energy", "method": {"name": "r²SCAN", "program": "our DFT code", "known_error": "On magnetic metals in our tests, it missed measured formation enthalpies by 0.08 eV per atom and volumes by 2% on average. Its competing phases and elements may have used any of our builds. Put on one zero, their energies agreed within 0.13 meV per atom in nine of ten, but about one magnetic run in fifty ended in another state."}, "notes": ["A learned potential took the relaxation's first steps, and DFT finished it. No distortion of lower symmetry was looked for, except any that an order of spins or orbitals brings, so the crystal may be unstable against one.", "The values with spin–orbit coupling rest on a further run, with no atom moved and the spins started along c. All the others leave it out. In our tests on six compounds, our DFT code and VASP differed by 0.01 eV per atom on average in the coupling's effect on the formation energy.", "The hull is built from a list of measured and predicted phases of these elements, in the same method. Most of those were relaxed by a learned potential and then loosely by DFT, which in a few left the potential's cell as it was.", "In our tests the cohesive energies of 22 transition metals missed by 0.4 eV per atom on average, and a compound carries its elements' errors in proportion.", "The states at the Fermi level are averaged over about 0.1 eV.", "A label such as Co1 counts that element's sites, in the structure's order.", "The formation energy is relative to ferromagnetic fcc Co (lower in r²SCAN than its usual form), fcc Rh and fcc Ir.", "Our list of phases has no other structure of this formula, so none was compared.", "r²SCAN puts the magnetic metals Cr, Fe and Co too low in energy beside many of their compounds, so one that has been made can seem unstable, most of all where that element is among its competing phases. In our tests, the formation energies of CoSb, Co₂P, Zr₂Co, HfCo₂, FeGe, FeSi and Cr₃Si lay about 0.1 to 0.2 eV per atom above measured ones, but those of Pt's alloys with Cr or Fe (CrPt₃, FePt, FePt₃ and Fe₃Pt) lay about as far below.", "r²SCAN can give a metal moments that are too large, or that the real one lacks, and can choose the wrong order."], "structure": {"cell": {"a": 3.796, "c": 15.182}, "sites": [["Co", "1a", 0, 0, 0], ["Co", "2g", 0, 0, 0.2485], ["Rh", "1b", 0, 0, 0.5], ["Ir", "1c", 0.5, 0.5, 0], ["Ir", "1d", 0.5, 0.5, 0.5], ["Ir", "2h", 0.5, 0.5, 0.2486], ["Ir", "4i", 0, 0.5, 0.1243], ["Ir", "4i", 0, 0.5, 0.373]], "relaxed_in": "r²SCAN", "before_relaxation": {"source": "a calculated one from the Alexandria database", "space_group": "P4/mmm", "cell": {"a": 3.817, "c": 15.259}, "sites": [["Co", "1a", 0, 0, 0], ["Co", "2g", 0, 0, 0.2473], ["Rh", "1b", 0, 0, 0.5], ["Ir", "1c", 0.5, 0.5, 0], ["Ir", "1d", 0.5, 0.5, 0.5], ["Ir", "2h", 0.5, 0.5, 0.2483], ["Ir", "4i", 0, 0.5, 0.124], ["Ir", "4i", 0, 0.5, 0.3721]]}}, "values": {"formation_energy_eV_per_atom": 0.029, "energy_above_hull_meV_per_atom": 36, "cohesive_energy_eV_per_atom": 6.54, "band_gap_eV": 0.0, "states_at_fermi_level_per_eV_per_atom": 0.85, "unenhanced_sommerfeld_coefficient_mJ_per_K2_per_mol_of_atoms": 2.01, "density_g_per_cm3": 19.63, "volume_Å3_per_atom": 13.68, "magnetic_order": "antiferromagnetic", "kind_of_order_is_decided_in_this_method": true, "net_moment_μB_per_formula_unit": 0.0, "formation_energy_with_spin_orbit_eV_per_atom": 0.016, "band_gap_with_spin_orbit_eV": 0.0, "states_at_fermi_level_with_spin_orbit_per_eV_per_atom": 0.88, "dimensions_of_bonding": 3, "is_polar": false, "nearest_neighbours_Å": {"Co–Ir": 2.67, "Ir–Ir": 2.68, "Rh–Ir": 2.68}, "neighbours": {"Co1 and Co2": "12 Ir at 2.67 to 2.68 Å [cuboctahedron]", "Rh": "12 Ir (4 at 2.68 and 8 at 2.71 Å) [cuboctahedron]", "Ir1, Ir3 and Ir4": "8 Ir at 2.68 Å and 4 Co at 2.67 to 2.68 Å [cuboctahedron]", "Ir2": "4 Rh at 2.68 Å and 8 Ir at 2.71 Å [cuboctahedron]", "Ir5": "8 Ir (6 at 2.68 and 2 at 2.71 Å), 2 Co at 2.68 Å and 2 Rh at 2.71 Å [cuboctahedron]"}, "shortest_distances_of_other_pairs_Å": {"Co–Co": 3.77, "Rh–Rh": 3.8, "Co–Rh": 3.82}, "lowest_mixture_of_other_formulas": [{"formula": "RhIr8", "space_group": "I4/mmm", "share_of_atoms": 0.562, "formation_energy_eV_per_atom": -0.012, "structure_is_from": "Alexandria"}, {"formula": "Ir", "share_of_atoms": 0.25}, {"formula": "Co", "share_of_atoms": 0.188}], "energy_above_that_mixture_meV_per_atom": 36}, "run_times": {"relaxation_and_ground_state": ["The learned potential PET-OMat, first guess at the structure, which DFT may not use (16 atoms): 11 s on 4 vCPUs (AMD EPYC).", "Our DFT code, r²SCAN single point, 6 runs (16 atoms): from 17 s (36 k-points, spin-polarised) to 57 s (200 k-points, spin-polarised, light settings) on 4 vCPUs (Intel Xeon), summing to 3.3 min.", "Our DFT code, r²SCAN single point, 14 runs (spin-polarised): from 14 s (16 atoms, 256 k-points, light settings) to 1.8 min (32 atoms, 360 k-points) on 16 vCPUs, summing to 10 min.", "Our DFT code, r²SCAN relaxation, 3 runs (spin-polarised): from 15 s (16 atoms, 196 k-points, 5 steps) to 3.0 min (32 atoms, 360 k-points, 4 steps) on 16 vCPUs, summing to 4.2 min.", "Our DFT code, r²SCAN single point with band energies (32 atoms, 360 k-points, bands at 112 k-points, spin-polarised): 5.5 min on 16 vCPUs (Intel Xeon).", "Our DFT code, r²SCAN single point with density of states (32 atoms, 40 k-points, 320-point k-mesh for the density of states, spin-polarised): 41 s on 16 vCPUs (AMD EPYC).", "Our DFT code, r²SCAN+SOC single point with density of states (32 atoms, 40 k-points, 320-point k-mesh for the density of states): 8.8 min on 16 vCPUs (Intel Xeon).", "Together these used 8.1 vCPU-hours."]}}